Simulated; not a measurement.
{"formula": "CuTi2S4", "space_group": "Fd-3m", "property": "electron–phonon coupling and superconductivity", "method": {"name": "An attempt at harmonic phonons and their coupling to the electrons by linear response in r²SCAN, without spin–orbit coupling, and then at the isotropic Eliashberg equations, with an assumed μ* of 0.13, the conventional value (arXiv:cond-mat/9604124), which we take at the phonons' root mean square energy", "program": "dft", "known_error": "In our tests on 39 superconductors it gave 0.3 to 5.5 times the measured transition temperature, and typically 1.3 times, on 20 its λ was typically 1.5 times the value inferred from experiment, and a few metals that hardly superconduct, or don't, got transitions of up to 12 K."}, "notes": ["The remaining notes are on the crystal's structure and ground state.", "Without a U, r²SCAN can turn an insulating sulfide or selenide with moments into a metal, as r²SCAN did GaV₄S₈ in our tests, though most such metals had no gap in HSE06 either."], "caution": "Some of these results are doubtful; see the notes after them.", "values": {"electron_phonon_coupling_lambda": null, "superconducting_temperature_K": null}, "structure": {"origin_choice": 2, "cell": {"a": 9.982}, "sites": [["Cu", "8a", 0.125, 0.125, 0.125], ["Ti", "16d", 0.5, 0.5, 0.5], ["S", "32e", 0.2547, 0.2547, 0.2547]], "relaxed_in": "r²SCAN", "starting_structure": "a measured one from the Crystallography Open Database"}, "measured": ["The measured Sommerfeld coefficient is 23.9 mJ/K² per mole of formula units, below 10 K, by relaxation calorimetry, on a polycrystal (Haraguchi et al., arXiv:2107.05488, 2021).", "A measured coefficient includes the enhancement of the electrons' mass by phonons and by spin fluctuations."], "ground_state": {"method": "r²SCAN", "program": "dft", "energy_above_hull_meV_per_atom": 0, "magnetic_order": "ferromagnetic"}, "notes_on_the_results": {"notes": ["No value is given. The ground state has moments, which a run in PBEsol didn't keep, and this calculation is of the crystal without them.", "The run's numbers follow all the same. They may be far off.", "The DFT code relaxed the crystal again in r²SCAN, where its volume is 0.2% smaller. Linear response gave its harmonic phonons and their coupling to the electrons, on a mesh that stands for a supercell 14 Å wide. The electrons' smearing of 0.4 eV, with which the phonons were calculated, can hide a weak charge-density wave. For the sums over the Fermi surface, the phonons and their coupling were interpolated onto a much denser mesh.", "Coupling: λ = 0.58, with 0.70 states per eV per atom at r²SCAN's Fermi level. The density of states is averaged over much less than 0.1 eV, and a mean over that range differs from it. The phonons that couple have a logarithmic mean of 20.3 meV and a root mean square of 24.9 meV, so λ⟨ω²⟩ = 363 meV². That product goes inversely as the mass of the atoms that move, so it weighs light atoms most, and compares the strength of scattering only between crystals of like masses. The highest phonon is 51.3 meV.", "Phonons under 24.4 meV give half of λ. By wavevector, the 44% of the zone that couples most strongly gives half. The three lowest of the 42 branches give 16%. By the atoms that move, Cu gives 0.09, Ti gives 0.21 and S gives 0.29.", "Transition: the isotropic Eliashberg equations give 3.0 K with an assumed repulsion of μ* = 0.13 at the phonons' root mean square energy, 4.6 K with 0.10 and 1.8 K with 0.16. McMillan's formula gives 3.4 K, and Allen and Dynes's 3.5 K.", "The anisotropic equations, which let the gap vary over the Fermi surface as it can in a clean crystal, and follow the density of states away from the Fermi level, give 3.5 K. At a quarter of that temperature, the middle 90% of the states at the Fermi level have gaps of 0.36 to 0.67 meV, a spread of 62% of their mean.", "The coupling makes the electrons 1 + λ = 1.58 times as heavy, and with that their heat capacity over the temperature is γ = 18.25 mJ/(mol K²) per formula unit. The bands alone give a plasma energy of E = 2.7 eV and a Fermi speed of v = 0.27 × 10⁶ m/s, in the mean over directions. Without defects, the London penetration depth is then ħc√(1 + λ)/E = 92 nm. Mitrović's fit gives a superconducting gap of Δ = 0.461 meV for the isotropic transition, and so a coherence length of ħv/(πΔ(1 + λ)) = 76.1 nm.", "With an eighth of the points on the mesh for the Fermi surface, λ comes out 3% higher, and the transition 0.4 K higher. The full mesh's density of states is within 3% of the converged one. The phonons' own mesh wasn't refined.", "The Fermi level lies on a narrow peak, where the density of states is 26% above its mean over about 0.2 eV either way. The smeared phonons don't feel that peak, and scattering would wash it out, so λ may be too high. Spin fluctuations are left out, and if they are strong here they would lower the transition, or remove it.", "The remaining notes are on the crystal's structure and ground state.", "Only estimates put some other structures of this formula higher, so one may still be lower. They rest partly on a stored DFT result in the DFT code's r²SCAN+rVV10, shifted by a fit to the scale of the DFT code's r²SCAN, and partly on a structure that a learned potential relaxed, and DFT didn't.", "DFT often gives a metal weak moments that the real one lacks, so this one's may not be real."]}, "run_times": {"this_property": ["r²SCAN single point, 2 runs (14 atoms): 6 s (4×4×4 k-mesh) and 13 s (7×7×7 k-mesh) on 4 vCPUs (AMD EPYC).", "r²SCAN relaxation (14 atoms, 6×6×6 k-mesh, 4 steps): 9 s on 16 vCPUs (AMD EPYC).", "r²SCAN DFPT electron–phonon coupling with its ground state, Boltzmann resistivity and Eliashberg equations (14 atoms, 4×4×4 k-mesh, 2×2×2 q-mesh, 12×12×12 fine k- and q-mesh): 50 min on 16 vCPUs (AMD EPYC).", "Together these used 13 vCPU-hours."]}}